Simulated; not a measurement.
{"formula": "Ca3TeO6", "space_group": "R3", "property": "Bader charges", "method": {"name": "r²SCAN, with Bader's analysis of the density", "program": "our DFT code", "known_error": "In our tests on over 100 crystals, our DFT code's and VASP's mean charges of an element differed by 0.01 e in the median, and by about 0.3 e at most, in perchlorates, where our DFT code's match a calculation with all the electrons."}, "notes": ["A Bader charge is not an oxidation state: in a salt it's usually smaller, and in an alloy it also counts how the atoms share the space.", "Our own script averages the atoms' charges, and gives any maximum of the density on a bond between two like atoms of a non-metal or metalloid to those atoms.", "The values leave out spin–orbit coupling.", "The remaining notes are on the crystal's structure and ground state.", "The gap in r²SCAN is typically 20 to 30% too narrow, by our tests."], "caution": "The crystal's structure or ground state is in some doubt; see the notes after the results.", "structure": {"cell": {"a": 5.683, "c": 14.354}, "sites": [["Ca", "3a", 0, 0, 0], ["Ca", "3a", 0, 0, 0.2253], ["Ca", "3a", 0, 0, 0.4968], ["Te", "3a", 0, 0, 0.7171], ["O", "9b", 0.022, 0.6102, 0.4551], ["O", "9b", 0.0845, 0.3807, 0.3007]], "relaxed_in": "r²SCAN", "starting_structure": "a calculated one from the Alexandria database"}, "values": {"mean_charges_e": {"Ca": 1.6, "Te": 3.43, "O": -1.37}, "mean_basin_volumes_Å3": {"Ca": 12.0, "Te": 8.5, "O": 14.9}}, "ground_state": {"method": "r²SCAN", "program": "our DFT code", "energy_above_hull_meV_per_atom": 32, "magnetic_order": "none"}, "notes_on_the_results": {"notes": ["The remaining notes are on the crystal's structure and ground state.", "The crystal lies 32 meV per atom above another structure of this formula, one built by analogy with a form of Mg₃TeO₆, in space group R-3.", "Another structure of this formula, one from the Materials Project in space group P2_1/c, lies 30 meV per atom below the crystal."]}, "run_times": {"this_property": ["Our DFT code, r²SCAN single point with Bader charges (10 atoms, 7×7×7 k-mesh): 19 s on 4 vCPUs (AMD EPYC)."]}}